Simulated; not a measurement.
{"formula": "Hf2Al3C4", "space_group": "P6_3/mmc", "property": "relaxed structure and formation energy", "method": {"name": "r²SCAN", "program": "dft", "known_error": "On alloys and other crystals with few anions or none in our tests, it missed measured formation enthalpies by 0.05 eV per atom and volumes by 1.5% on average. Its competing phases and elements may have used any of our builds. Put on one zero, their energies agreed within 0.13 meV per atom in nine of ten, but about one magnetic run in fifty ended in another state."}, "notes": ["The values with spin–orbit coupling rest on a further run, with no atom moved. All the others leave it out.", "The hull is built from a list of measured and predicted phases of these elements, in the same method. Most of those were relaxed by a learned potential and then loosely by DFT, which in a few left the potential's cell as it was.", "In our tests the cohesive energies of 22 transition metals missed by 0.4 eV per atom on average, and a compound carries its elements' errors in proportion.", "The states at the Fermi level are averaged over about 0.1 eV.", "A label such as Al1 counts that element's sites, in the structure's order.", "The formation energy is relative to hcp Hf, fcc Al and graphite.", "Our list of phases has no other structure of this formula, so none was compared.", "The relaxed crystal is itself among the listed phases, one from the Materials Project."], "caution": "Some of these results are doubtful; see the notes after them.", "structure": {"cell": {"a": 3.324, "c": 22.055}, "sites": [["Hf", "4f", "1/3", "2/3", 0.5578], ["Al", "2c", "1/3", "2/3", 0.25], ["Al", "4e", 0, 0, 0.1588], ["C", "2a", 0, 0, 0], ["C", "2b", 0, 0, 0.25], ["C", "4f", "1/3", "2/3", 0.1273]], "relaxed_in": "r²SCAN", "before_relaxation": {"source": "a calculated one from the Materials Project", "space_group": "P6_3/mmc", "cell": {"a": 3.318, "c": 22.031}, "sites": [["Hf", "4f", "1/3", "2/3", 0.5577], ["Al", "2c", "1/3", "2/3", 0.25], ["Al", "4e", 0, 0, 0.1588], ["C", "2a", 0, 0, 0], ["C", "2b", 0, 0, 0.25], ["C", "4f", "1/3", "2/3", 0.1271]]}}, "values": {"formation_energy_eV_per_atom": -0.619, "energy_above_hull_meV_per_atom": 0, "cohesive_energy_eV_per_atom": 6.61, "band_gap_eV": 0.0, "states_at_fermi_level_per_eV_per_atom": 0.09, "unenhanced_sommerfeld_coefficient_mJ_per_K2_per_mol_of_atoms": 0.22, "density_g_per_cm3": 7.65, "volume_Å3_per_atom": 11.73, "magnetic_order": "none", "formation_energy_with_spin_orbit_eV_per_atom": -0.617, "band_gap_with_spin_orbit_eV": 0.0, "states_at_fermi_level_with_spin_orbit_per_eV_per_atom": 0.09, "dimensions_of_bonding": 3, "is_polar": false, "nearest_neighbours_Å": {"Al–C": 1.92, "Hf–C": 2.3}, "neighbours": {"Hf": "6 C (3 at 2.30 and 3 at 2.46 Å), 3 Al at 2.94 Å and 9 Hf (3 at 3.19 and 6 at 3.32 Å) [HfC₆ octahedron, angles 85 to 92°]", "Al1": "5 C (3 at 1.92 and 2 at 2.71 Å) [AlC₃ trigonal plane]", "Al2": "4 C (1 at 2.01 and 3 at 2.04 Å), 3 Al at 2.78 Å and 3 Hf at 2.94 Å [AlC₄ tetrahedron]", "C1": "6 Hf at 2.30 Å", "C2": "5 Al (3 at 1.92 and 2 at 2.01 Å)", "C3": "4 Al (3 at 2.04 and 1 at 2.71 Å) and 3 Hf at 2.46 Å"}, "lowest_mixture_of_other_formulas": [{"formula": "Hf3Al3C5", "space_group": "P6_3/mmc", "share_of_atoms": 0.815, "formation_energy_eV_per_atom": -0.713, "structure_is_from": "the Materials Project"}, {"formula": "Al4C3", "space_group": "R-3m", "share_of_atoms": 0.173, "formation_energy_eV_per_atom": -0.22, "structure_is_from": "the Materials Project"}, {"formula": "Al", "share_of_atoms": 0.012}], "energy_above_that_mixture_meV_per_atom": 0}, "notes_on_the_results": {"notes": ["A learned potential took the relaxation's first steps, and DFT finished it. Its relaxation looked for no distortion of lower symmetry, except any that an order of spins or orbitals brings. A separate calculation of its harmonic phonons, in the same method, gave an imaginary mode. That may mean that the crystal would distort at 0 K, but in a metal or a magnet it can also be only an error of that calculation. These values are for the structure as given.", "Through its 6 C, Hf shares edges with 9 Hf and 3 Al, and corners with 3 Hf (Hf–C–Hf 180°) and 6 Al. Through its 5 C, Al1 shares edges with 6 Al, and corners with 6 Hf and 6 Al (Al–C–Al 120°). Through its 4 C, Al2 shares edges with 3 Hf and 3 Al, and corners with 3 Hf and 7 Al (Al–C–Al 109 to 180°).", "No moments survive from a start with parallel spins."]}, "run_times": {"relaxation_and_ground_state": ["The learned potential PET-MAD, first guess at the structure, which DFT may not use (18 atoms): 22 s on 4 vCPUs (Intel Xeon).", "r²SCAN single point, 3 runs (18 atoms): from 6 s (49 k-points, spin-polarised) to 14 s (242 k-points, spin-polarised, light settings) on 4 vCPUs (AMD EPYC), summing to 32 s.", "r²SCAN single point (18 atoms, 675 k-points): 9 s on 16 vCPUs (AMD EPYC).", "r²SCAN relaxation (18 atoms, 242 k-points, 6 steps): 12 s on 16 vCPUs (AMD EPYC).", "r²SCAN single point with band energies (18 atoms, 288 k-points, bands at 106 k-points): 11 s on 16 vCPUs (AMD EPYC).", "r²SCAN single point with density of states (18 atoms, 162 k-points, 1,296-point k-mesh for the density of states): 11 s on 16 vCPUs (AMD EPYC).", "r²SCAN+SOC single point with density of states (18 atoms, 162 k-points, 1,296-point k-mesh for the density of states): 30 s on 16 vCPUs (AMD EPYC).", "Together these used 23 vCPU-minutes."]}}